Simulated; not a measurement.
{"formula": "C8H12CdN6O4S2", "space_group": "P2_1/c", "property": "electric field gradients and quadrupole couplings", "method": {"name": "r²SCAN+rVV10", "program": "dft", "known_error": "In our tests on 74 crystals, 83 quadrupole couplings of various elements lay typically 10% from the measured ones, and within 25% four times in five, though small ones can be far off."}, "notes": ["The gradients are for atoms at rest. Vzz is the tensor's principal value of largest size. A coupling is the size of eQVzz/h, for the isotope's tabulated quadrupole moment Q (Stone, IAEA, INDC(NDS)-0833, 2021). A site's number counts its element's sites in the structure's order.", "Our tests had no ²H, and no ¹⁴N in a molecule. Where water or a CH₃, NH₃ or NH₄ group turns, a measured coupling is an average, and can be far smaller.", "The remaining notes are on the crystal's structure and ground state.", "The gap in r²SCAN+rVV10 is typically 20 to 30% too narrow, by our tests."], "caution": "Some of these results are doubtful; see the notes after them.", "values": {"sites": {"Cd": {"Vzz_1e21_V_per_m2": 4.07, "asymmetry": 0.49}, "C1": {"Vzz_1e21_V_per_m2": -3.66, "asymmetry": 0.11}, "C2": {"Vzz_1e21_V_per_m2": -3.78, "asymmetry": 0.17}, "C3": {"Vzz_1e21_V_per_m2": 3.32, "asymmetry": 0.29}, "C4": {"Vzz_1e21_V_per_m2": -3.31, "asymmetry": 0.42}, "O1": {"Vzz_1e21_V_per_m2": -11.1, "asymmetry": 0.86, "isotope": "17O", "quadrupole_coupling_size_MHz": 6.86, "highest_NQR_line_MHz": 1.86}, "O2": {"Vzz_1e21_V_per_m2": -12.7, "asymmetry": 0.84, "isotope": "17O", "quadrupole_coupling_size_MHz": 7.87, "highest_NQR_line_MHz": 2.14}, "N1": {"Vzz_1e21_V_per_m2": -5.32, "asymmetry": 0.98, "isotope": "14N", "quadrupole_coupling_size_MHz": 2.63, "highest_NQR_line_MHz": 2.61}, "N2": {"Vzz_1e21_V_per_m2": -5.75, "asymmetry": 0.79, "Vzz_axis": "towards a neighbouring C", "isotope": "14N", "quadrupole_coupling_size_MHz": 2.84, "highest_NQR_line_MHz": 2.69}, "N3": {"Vzz_1e21_V_per_m2": -5.83, "asymmetry": 0.44, "Vzz_axis": "at 89° to the line to its nearest atom, an H", "isotope": "14N", "quadrupole_coupling_size_MHz": 2.88, "highest_NQR_line_MHz": 2.48}, "H1": {"Vzz_1e21_V_per_m2": 3.01, "asymmetry": 0.1, "isotope": "2H", "quadrupole_coupling_size_MHz": 0.208, "highest_NQR_line_MHz": 0.161}, "H2": {"Vzz_1e21_V_per_m2": 3.39, "asymmetry": 0.12, "isotope": "2H", "quadrupole_coupling_size_MHz": 0.235, "highest_NQR_line_MHz": 0.183}, "H3": {"Vzz_1e21_V_per_m2": 3.32, "asymmetry": 0.1, "isotope": "2H", "quadrupole_coupling_size_MHz": 0.23, "highest_NQR_line_MHz": 0.178}, "H4": {"Vzz_1e21_V_per_m2": 3.57, "asymmetry": 0.11, "isotope": "2H", "quadrupole_coupling_size_MHz": 0.247, "highest_NQR_line_MHz": 0.192}, "H5": {"Vzz_1e21_V_per_m2": 3.35, "asymmetry": 0.16, "isotope": "2H", "quadrupole_coupling_size_MHz": 0.232, "highest_NQR_line_MHz": 0.183}, "H6": {"Vzz_1e21_V_per_m2": 2.94, "asymmetry": 0.19, "isotope": "2H", "quadrupole_coupling_size_MHz": 0.203, "highest_NQR_line_MHz": 0.162}, "S": {"Vzz_1e21_V_per_m2": 21.3, "asymmetry": 0.75, "isotope": "33S", "quadrupole_coupling_size_MHz": 35.7, "highest_NQR_line_MHz": 19.5}}}, "structure": {"cell": {"a": 8.294, "b": 6.966, "c": 13.965, "beta": 109.06}, "sites": [["Cd", "2a", 0, 0, 0], ["C", "4e", 0.3649, 0.21, 0.9895], ["C", "4e", 0.374, 0.6663, 0.9002], ["C", "4e", 0.3889, 0.7369, 0.5721], ["C", "4e", 0.465, 0.7424, 0.9951], ["O", "4e", 0.0621, 0.0945, 0.1709], ["O", "4e", 0.1708, 0.0531, 0.7433], ["N", "4e", 0.223, 0.1724, 0.9763], ["N", "4e", 0.3077, 0.6047, 0.8197], ["N", "4e", 0.4773, 0.6617, 0.6608], ["H", "4e", 0.0889, 0.2309, 0.1897], ["H", "4e", 0.0997, -0.0079, 0.7786], ["H", "4e", 0.155, 0.022, 0.2192], ["H", "4e", 0.1727, 0.537, 0.1898], ["H", "4e", 0.4195, 0.6491, 0.7143], ["H", "4e", 0.3971, 0.1219, 0.8199], ["S", "4e", 0.1823, 0.6844, 0.0488]], "relaxed_in": "r²SCAN+rVV10", "starting_structure": "a measured one from the Crystallography Open Database"}, "ground_state": {"method": "r²SCAN+rVV10", "program": "dft", "energy_above_hull_meV_per_atom": 216, "magnetic_order": "none"}, "notes_on_the_results": {"notes": ["By Löwdin's projections, N1's p orbital along the axis of Vzz holds 1.48 electrons, and the two across it 1.19 each on average; N2's p orbital along the axis of Vzz holds 1.45 electrons, and the two across it 1.18 each on average; N3's p orbital along the axis of Vzz holds 1.59 electrons, and the two across it 1.30 each on average. These counts move charge from anions to cations, so they compare only between sites with like neighbours, and to about 0.03 electron. In our tests such counts followed large changes of a gradient, but not always those of about 10%.", "Where the asymmetry is near 1, Vzz's sign and axis say little."]}, "run_times": {"this_property": ["r²SCAN+rVV10 single point with electric field gradients (66 atoms, 60 k-points): 26 s on 16 vCPUs (AMD EPYC).", "r²SCAN+rVV10 single point (66 atoms, 60 k-points): 45 s on 16 vCPUs (AMD EPYC).", "Together these used 19 vCPU-minutes."]}}